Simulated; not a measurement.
{"formula": "Co4Ni5", "space_group": "I4/mmm", "property": "Bader charges", "method": {"name": "r²SCAN, with Bader's analysis of the density", "program": "our DFT code", "known_error": "In our tests on over 100 crystals, our DFT code's and VASP's mean charges of an element differed by 0.01 e in the median, and by about 0.3 e at most, in perchlorates, where our DFT code's match a calculation with all the electrons."}, "notes": ["A Bader charge is not an oxidation state: in a salt it's usually smaller, and in an alloy it also counts how the atoms share the space.", "Our own script averages the atoms' charges, and gives any maximum of the density on a bond between two like atoms of a non-metal or metalloid to those atoms.", "Electrons between the atoms, as in an electride, count as an atom's unless the density has a maximum there.", "The remaining notes are on the crystal's structure and ground state.", "r²SCAN puts the magnetic metals Cr, Fe and Co too low in energy beside many of their compounds, so one that has been made can seem unstable, most of all where that element is among its competing phases.", "r²SCAN can give a metal moments that are too large, or that the real one lacks, and can choose the wrong order."], "values": {"mean_charges_e": {"Co": 0.13, "Ni": -0.1}, "mean_basin_volumes_Å3": {"Co": 10.4, "Ni": 10.8}}, "structure": {"cell": {"a": 7.414, "c": 3.468}, "sites": [["Co", "8i", 0.3365, 0, 0], ["Ni", "2a", 0, 0, 0], ["Ni", "8h", 0.3325, 0.3325, 0]], "relaxed_in": "r²SCAN", "starting_structure": "a calculated one from the Alexandria database"}, "ground_state": {"method": "r²SCAN", "program": "our DFT code", "energy_above_hull_meV_per_atom": 23, "magnetic_order": "ferromagnetic"}, "run_times": {"this_property": ["Our DFT code, r²SCAN single point with Bader charges (9 atoms, 1,029 k-points, spin-polarised): 1.8 min on 4 vCPUs (AMD EPYC)."]}}